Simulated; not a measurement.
{"formula": "CsRbSiTe2S", "space_group": "C2/m", "property": "effective masses", "method": {"name": "r²SCAN+rVV10 without spin–orbit coupling or phonons, as the bare bands' conductivity masses, averaged over each edge's carriers at 300 K", "program": "The DFT code and BoltzTraP2 26.3.1", "known_error": "In our tests against HSE06 with spin–orbit coupling, r²SCAN's mean masses were 8% off for the electrons of 12 semiconductors and 13% off for the holes of nine, which were mostly too light."}, "notes": ["A carrier's mass is the harmonic mean over directions.", "The distance to the next band is the least at one k-point, among the states within 0.1 eV of the edge.", "Spin–orbit coupling on its heavy atoms can change the masses markedly.", "Coordinates of k are in the reciprocal axes of the conventional cell.", "The remaining notes are on the crystal's structure and ground state.", "The gap in r²SCAN+rVV10 is typically 20 to 30% too narrow, by our tests.", "With spin–orbit coupling a gap in r²SCAN+rVV10 is usually too narrow, so it needn't be nearer the real one than the gap without."], "structure": {"cell": {"a": 14.747, "b": 7.481, "c": 10.473, "beta": 125.71}, "sites": [["Cs", "4i", 0.0811, 0, 0.3401], ["Rb", "4i", 0.2916, 0, 0.1807], ["Si", "4i", 0.3977, 0, 0.835], ["Te", "4i", 0.2102, 0, 0.7771], ["Te", "4i", 0.4042, 0, 0.6058], ["S", "4g", 0, 0.2831, 0]], "relaxed_in": "r²SCAN+rVV10", "starting_structure": "a calculated one from the Open Quantum Materials Database"}, "values": {"electron_mass_mₑ": 1.1, "electron_masses_by_direction_mₑ": {"at 14° from [101]": 0.77, "along b": 1.2, "at 9° from [10−1]": 1.9}, "electron_density_of_states_mass_mₑ": 1.2, "effective_density_of_conduction_states_at_300_K_per_cm3": 3.1e+19, "conduction_bottom_at": "zone-boundary point k = (1, 0, −0.5)", "distance_to_the_next_conduction_band_eV": 0.34, "hole_mass_mₑ": 1.7, "hole_masses_by_direction_mₑ": {"along b": 0.9, "at 9° from the normal to the ab plane": 2.1, "at 9° from a": 5.3}, "hole_density_of_states_mass_mₑ": 1.9, "effective_density_of_valence_states_at_300_K_per_cm3": 6.5e+19, "valence_top_at": "zone-boundary point k = (1, 0, −0.5)", "distance_to_the_next_valence_band_eV": 0.05}, "ground_state": {"method": "r²SCAN+rVV10", "program": "dft", "energy_above_hull_meV_per_atom": 11, "magnetic_order": "none"}, "run_times": {"this_property": ["r²SCAN+rVV10 single point with band energies, 5 runs (12 atoms, 24 k-points): from 10 s (bands at 37 k-points) to 30 s (bands at 320 k-points) on 16 vCPUs, summing to 1.7 min.", "BoltzTraP2, band interpolation and Boltzmann transport (12 atoms, 8 bands, 523 irreducible k-points): 4 s on 4 vCPUs (AMD EPYC).", "Together these used 27 vCPU-minutes."]}}